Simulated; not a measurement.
{"formula": "YGe", "space_group": "Cmcm", "property": "magnetic ground state among collinear orders", "method": {"name": "r²SCAN", "program": "dft", "known_error": "On metals with no moment on V to Ni or in an f shell in our tests, it told rightly whether a magnet has a net moment or is an antiferromagnet in 4 of 7, gave moments to 7 of 18 that have no magnetic order, and made weak magnets' moments several times too large. Its competing phases and elements may have used one too. Put on one zero, their energies agreed within 0.13 meV per atom in nine of ten, but about one magnetic run in fifty ended in another state."}, "notes": ["The moments are spins alone, and a site's is that within a sphere whose radius is about 0.4 of its atom's shortest bond.", "A label such as Y1 counts that element's sites, in the structure's order.", "A crystal with this formula and space group has been made, but this one began from another, predicted structure, and needn't have the same arrangement of atoms.", "This is the lowest state found from seven collinear starts."], "caution": "Some of these results are doubtful; see the notes after them.", "values": {"magnetic_order": "ferromagnetic", "kind_of_order_is_decided_in_this_method": false, "net_moment_μB_per_formula_unit": 0.09, "magnetisation_T": 0.023, "site_moments_μB": {"Y1": 0.03, "Y2": 0.03}, "spin_polarisation_at_fermi_level_percent": -18}, "structure": {"cell": {"a": 4.314, "b": 13.108, "c": 6.464}, "sites": [["Y", "4c", 0, 0.0469, 0.25], ["Y", "4c", 0, 0.7769, 0.25], ["Ge", "8f", 0, 0.3975, 0.0471]], "relaxed_in": "r²SCAN", "starting_structure": "a calculated one from the Alexandria database"}, "ground_state": {"method": "r²SCAN", "program": "dft", "energy_above_hull_meV_per_atom": 28}, "notes_on_the_results": {"notes": ["Its moments are too faint for the states to be ranked, so the kind of order isn't decided.", "The polarisation is averaged over about 0.1 eV, and is negative since it favours the minority spin.", "The crystal lies 28 meV per atom above another structure of this formula, one from the Materials Project in space group Cmcm too but with its atoms arranged differently.", "DFT often gives a metal weak moments that the real one lacks, so this one's may not be real."]}}